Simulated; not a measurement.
{"formula": "Na2TlPuBr6", "space_group": "R3", "property": "band gap", "method": {"name": "HSE06, without phonons or spin–orbit coupling", "program": "dft", "known_error": "We have no test on such magnets, and in our tests on four magnetic dioxides of actinides HSE06 missed the measured gap by 0.3 eV on average."}, "notes": ["The least direct gap is taken within one spin.", "Spin–orbit coupling, which is left out, splits a partly filled f shell, and may change this gap markedly.", "Coordinates of k are in the reciprocal axes of the conventional cell.", "The remaining notes are on the crystal's structure and ground state.", "A partly filled 5f shell has several states in r²SCAN, and a calculation can end in one that is up to 0.1 eV per atom above the lowest, with another gap and another ranking of the magnetic orders.", "r²SCAN puts the filled 5f levels of plutonium too high and the empty ones too low, so the real gap may be much wider than r²SCAN's, as it was by 1.5 to 2 eV in our tests of three dioxides.", "r²SCAN+rVV10 can choose the wrong magnetic order, or give one to a crystal that really has none."], "caution": "The crystal's structure or ground state is in some doubt; see the notes after the results.", "structure": {"cell": {"a": 7.488, "c": 20.366}, "sites": [["Na", "3a", 0, 0, 0], ["Na", "3a", 0, 0, 0.4843], ["Tl", "3a", 0, 0, 0.1979], ["Pu", "3a", 0, 0, 0.6773], ["Br", "9b", -0.0032, 0.3397, 0.4158], ["Br", "9b", 0.0141, 0.6063, 0.2523]], "relaxed_in": "r²SCAN+rVV10", "starting_structure": "a calculated one from the Alexandria database"}, "values": {"band_gap_eV": 3.3, "gap_type": "indirect, but nearly direct", "valence_top_at": "zone-boundary point k = (0, 0, 1.5)", "conduction_bottom_at": "zone-boundary point k = (0, 0.5, 1)", "least_direct_gap_eV": 3.32, "least_direct_gap_at": "zone-boundary point k = (0, 0, 1.5)", "band_gap_with_spin_orbit_eV": null}, "ground_state": {"method": "r²SCAN+rVV10", "program": "dft", "energy_above_hull_meV_per_atom": 50, "band_gap_eV": 1.1, "band_gap_with_spin_orbit_eV": 0.95, "magnetic_order": "ferromagnetic", "kind_of_order_is_decided_in_this_method": false}, "notes_on_the_results": {"notes": ["Both edges belong to the majority spin.", "HSE06 with spin–orbit coupling isn't set up here for magnets. The change that the coupling makes in r²SCAN+rVV10 would leave a gap of 3.15 eV, but what it does to this partly filled shell there needn't hold in HSE06.", "The remaining notes are on the crystal's structure and ground state.", "The ground state's moments on plutonium are the spins alone, without the orbital moments that spin–orbit coupling brings. The real moments on plutonium, and their order, may be quite different, or they may vanish.", "The magnetic order is undecided, since the lowest states are too close to rank with confidence.", "A distortion to a lower symmetry strains the crystal by up to 0.3% and shifts atoms by up to 0.04 Å, which is averaged out in the structure that is given."]}, "run_times": {"this_property": ["HSE06 single point with band energies, 2 runs (10 atoms, 3×3×3 k-mesh, bands at 8 k-points, spin-polarised): 9.1 to 13 min each on 16 vCPUs (Intel Xeon).", "PBEsol+U single point, 2 runs (10 atoms, 8 k-points, spin-polarised): 14 to 59 s each on 4 vCPUs (Intel Xeon).", "PBEsol+U search for the lowest filling of the orbitals (10 atoms, 8 k-points, spin-polarised, light settings): 2.6 min on 4 vCPUs (Intel Xeon).", "Together these used 6.2 vCPU-hours."]}}